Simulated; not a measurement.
{"material": "amorphous SiO₂/largely crystalline HfO₂ with an oxide layer of 50% Ca and 50% Sm", "family": "dipole layers between amorphous silica and largely crystalline hafnia", "design": {"dopant": "Sm", "codopant": "Ca", "share": 50}, "added_cations_1e14_per_cm2": {"Ca": 3.63, "Sm": 3.63}, "method": "Learned potentials made this structure. NEP89 quenched the two films, and PET-MAD relaxed them, and then, with every mass set to 25 u, melted the middle of the stack at 5000 K, held it at 3200 K for 4.5 ps, cooled it to 1400 K in 9 ps and then to 100 K, and relaxed it. r²SCAN in our DFT code at 500 eV (PAW, Γ point, dipole correction) then relaxed it for up to 12 steps, towards 0.12 eV/Å. Atoms tagged 0 stayed where the potentials put them, and those tagged 2 moved as one body. The undoped stacks' and crystalline oxides' values were calculated beforehand in our DFT code, with the same PAW files. A threshold shift is the vacuum step of a blank, which is the same stack with a layer of HfO₂, less this stack's. The learned potential is poor for open 4f shells, so it melted Y in place of Sm, and only the DFT relaxation tells the two apart. There Sm is trivalent, with its 4f electrons held in the core, so their levels are left out of the gap.", "check_against_measurements": "This method missed its check: for six elements, differences between mean shifts were 0.32 V off, where 0.25 was allowed and predicting no change gives 0.44. That supports a large change's direction, and not its size. The other quantities are unchecked. No measured shift was compared for Ca. No measured shift was compared for Sm.", "limits": "There is no silicon channel, gate metal or fixed charge, and the layer was put at the interface by hand. The potentials have no explicit long-range electrostatics. PET-MAD's energies favour large dipoles more than r²SCAN's do, so it probably exaggerates differences between layers. The slab's free faces can set its gap. The melt's height is fixed by an assumed volume for each oxide, which the added thickness mostly repeats.", "note": "This is one small glass. Its step scatters from glass to glass by 0.6 to 1.2 V, depending on the layer, so only the mean of many is a prediction. A state's shares are as our DFT code divides it among the atoms, and another division would give other shares.", "caution": "Some of these results are doubtful; see the notes after them.", "zero_of_the_shifts": "The blank only adds HfO₂ to HfO₂, which should shift nothing, yet its vacuum step lies 0.26 ± 0.05 V from that of the stack with no layer, for an unknown cause. So the zero of these shifts is unsure by about that much, and those from the blank were mostly more negative than the measured ones.", "threshold_shift_of_all_cells_V": {"mean": -0.645, "standard_error": 0.078, "cells": 128, "mean_from_the_stack_with_no_layer": -0.38}, "r2SCAN": {"vacuum_step_hafnia_less_silica_eV": -0.958, "slab_gap_eV": 3.873, "highest_filled_state_shares": {"O": 0.95, "Si": 0.0, "Hf": 0.03, "Sm": 0.0, "Ca": 0.01}, "lowest_empty_state_shares": {"O": 0.42, "Si": 0.0, "Hf": 0.56, "Sm": 0.01, "Ca": 0.0}, "threshold_shift_V": 0.042, "largest_force_left_eV_per_angstrom": 0.066, "dopants": {"Ca": {"effective_coordination_number": 4.2, "oxygen_bond_angstrom": 2.304, "share_of_its_oxygens_on_Si": 0.71, "share_of_its_oxygens_on_Hf": 0.47}, "Sm": {"effective_coordination_number": 5.28, "oxygen_bond_angstrom": 2.294, "share_of_its_oxygens_on_Si": 0.4, "share_of_its_oxygens_on_Hf": 0.75}}, "Si_O_Si_bridges": 40, "oxygens_on_one_Si": 16, "O_O_bonds": 0}, "structure_from_the_learned_potentials": {"cell_angstrom": [10.5, 10.5, 30.0], "elements": "O O O O O O O O O O Si O O Si O Si O Si Si Si O O Si O Si Si O O O O O O O O O Si Si Si Si O O O O Si Si Si Si O O O O O O Si O Si Si Si O Si Si O O O Si O O O O O O O O O Hf O O Hf O O O O Hf Hf O Hf Hf O O O O O O O Hf Hf Hf O O O Hf O O O O Hf O O O O O Hf Hf O O O O Hf O O O Hf Hf O O Hf Hf O O O Hf O Hf O O Hf Hf O Hf O Hf O O O O Sm Ca Ca O O Ca Ca O O Sm Sm O O Sm O O O", "tags": "111111010110011001101100110001111110100000001100101011010100010101000000212212122222111121121111122112211112221212222211212122112222211111212211111111111111111111", "positions_angstrom": [[2.008, 5.09, 12.395], [2.464, 0.57, 15.266], [9.991, 10.323, 11.395], [1.65, 0.529, 10.082], [10.35, 4.247, 13.898], [2.28, 3.349, 14.428], [4.453, 9.65, 7.211], [9.764, 4.787, 11.44], [8.537, 1.467, 6.762], [8.449, 7.067, 11.119], [3.408, 4.566, 11.627], [7.376, 3.233, 5.449], [0.946, 4.693, 7.451], [1.06, 5.927, 16.327], [5.786, 0.09, 11.051], [6.876, 3.673, 9.372], [5.668, 2.308, 6.974], [5.565, 0.091, 12.667], [1.865, 2.094, 10.667], [7.638, 4.477, 6.49], [7.438, 4.708, 10.445], [6.928, 2.15, 9.976], [7.037, 1.801, 6.234], [3.736, 7.984, 9.27], [9.113, 4.254, 12.852], [0.13, 10.364, 9.898], [4.227, 7.091, 6.863], [0.634, 2.072, 7.042], [2.06, 8.692, 7.344], [1.56, 10.111, 12.888], [4.655, 4.644, 12.589], [3.578, 5.585, 10.346], [6.178, 9.234, 13.384], [0.855, 2.034, 11.95], [7.185, 7.698, 15.152], [10.15, 5.696, 7.474], [6.487, 9.173, 15.07], [1.544, 3.213, 7.78], [5.978, 0.838, 9.621], [6.539, 0.26, 5.857], [0.088, 8.867, 9.176], [5.784, 6.479, 8.839], [7.687, 3.846, 7.988], [4.573, 2.698, 8.1], [2.814, 10.169, 13.968], [4.638, 6.816, 10.011], [0.469, 8.68, 7.594], [9.09, 5.178, 6.349], [5.299, 9.63, 15.972], [5.279, 3.87, 9.014], [4.018, 0.267, 13.04], [10.352, 9.984, 6.819], [3.16, 2.953, 11.204], [0.311, 0.62, 12.586], [9.738, 0.863, 8.949], [1.45, 4.565, 13.84], [5.798, 6.813, 7.232], [8.838, 5.691, 10.443], [4.536, 1.378, 9.056], [9.944, 0.983, 7.349], [3.575, 8.362, 7.681], [5.359, 7.283, 11.343], [6.461, 5.6, 6.403], [10.012, 6.449, 16.71], [6.073, 9.755, 7.074], [6.405, 1.29, 13.356], [9.519, 5.755, 8.968], [6.605, 8.215, 6.922], [3.15, 3.108, 7.439], [6.627, 10.364, 8.489], [1.504, 2.949, 9.368], [10.481, 7.232, 7.077], [4.677, 1.329, 22.734], [3.052, 2.207, 17.508], [1.174, 8.05, 24.123], [1.172, 9.304, 22.54], [2.117, 6.917, 17.048], [6.423, 5.465, 23.023], [1.388, 10.21, 18.779], [1.177, 6.578, 22.735], [6.423, 4.091, 24.493], [8.171, 9.306, 22.54], [9.924, 5.467, 23.023], [4.676, 2.798, 24.125], [4.377, 0.003, 18.826], [1.147, 9.177, 20.517], [8.195, 1.431, 14.391], [8.759, 2.492, 18.905], [8.174, 6.581, 22.733], [10.041, 7.964, 20.431], [2.895, 10.498, 20.966], [1.177, 4.053, 22.543], [4.839, 7.79, 18.674], [6.387, 10.395, 20.821], [6.394, 6.582, 19.224], [9.142, 8.343, 15.942], [1.779, 2.313, 16.066], [2.926, 1.651, 24.551], [2.924, 4.092, 24.501], [10.057, 8.182, 14.33], [9.996, 0.676, 18.496], [9.919, 1.652, 24.55], [2.926, 6.902, 24.551], [6.502, 5.233, 20.892], [10.474, 1.834, 16.843], [8.035, 3.756, 20.316], [6.377, 7.906, 20.71], [6.424, 9.342, 24.498], [8.174, 1.334, 22.724], [4.674, 6.581, 22.732], [2.785, 8.036, 20.297], [9.922, 0.216, 23.024], [4.757, 3.966, 20.475], [6.423, 6.9, 24.55], [9.924, 6.902, 24.549], [4.68, 9.305, 22.538], [4.671, 4.053, 22.542], [2.924, 0.216, 23.023], [2.974, 5.198, 20.922], [9.921, 10.494, 20.78], [1.173, 1.329, 22.74], [4.663, 9.158, 20.339], [4.676, 8.05, 24.123], [6.276, 2.724, 20.147], [2.924, 9.343, 24.492], [8.174, 2.8, 24.119], [2.743, 1.208, 19.214], [3.179, 2.752, 20.402], [8.174, 4.058, 22.537], [6.429, 1.649, 24.548], [8.173, 8.05, 24.124], [9.922, 4.094, 24.494], [6.426, 0.213, 23.022], [8.169, 10.371, 18.803], [10.015, 9.591, 17.145], [1.297, 3.901, 20.432], [8.107, 9.148, 20.348], [7.898, 2.708, 15.787], [1.174, 2.802, 24.127], [7.837, 10.103, 15.313], [2.925, 5.464, 23.028], [9.919, 9.343, 24.495], [9.861, 4.79, 20.819], [4.875, 5.11, 18.845], [0.924, 4.306, 16.569], [6.983, 7.102, 12.691], [1.328, 7.699, 13.218], [3.343, 9.059, 16.702], [1.503, 5.963, 14.731], [2.971, 8.653, 14.432], [6.388, 1.069, 18.637], [6.357, 3.422, 12.469], [8.509, 2.756, 12.811], [10.047, 0.872, 13.951], [3.072, 6.364, 18.944], [9.774, 6.391, 19.05], [0.856, 2.181, 19.511], [8.003, 5.031, 18.723], [9.24, 3.674, 17.067], [7.824, 5.15, 13.259], [1.155, 5.239, 19.004], [7.991, 7.703, 18.717]]}, "structure_after_r2SCAN": {"cell_angstrom": [10.5, 10.5, 30.0], "elements": "O O O O O O O O O O Si O O Si O Si O Si Si Si O O Si O Si Si O O O O O O O O O Si Si Si Si O O O O Si Si Si Si O O O O O O Si O Si Si Si O Si Si O O O Si O O O O O O O O O Hf O O Hf O O O O Hf Hf O Hf Hf O O O O O O O Hf Hf Hf O O O Hf O O O O Hf O O O O O Hf Hf O O O O Hf O O O Hf Hf O O Hf Hf O O O Hf O Hf O O Hf Hf O Hf O Hf O O O O Sm Ca Ca O O Ca Ca O O Sm Sm O O Sm O O O", "tags": "111111010110011001101100110001111110100000001100101011010100010101000000212212122222111121121111122112211112221212222211212122112222211111212211111111111111111111", "positions_angstrom": [[2.3, 4.868, 12.338], [2.713, 0.268, 15.227], [10.178, 10.317, 11.409], [1.731, 0.501, 9.932], [10.632, 4.004, 13.771], [2.594, 3.076, 14.334], [4.453, 9.65, 7.211], [9.896, 4.628, 11.348], [8.537, 1.467, 6.762], [8.493, 6.912, 11.231], [3.654, 4.45, 11.472], [7.376, 3.233, 5.449], [0.946, 4.693, 7.451], [1.336, 5.659, 16.192], [5.875, 0.016, 11.011], [6.876, 3.673, 9.372], [5.668, 2.308, 6.974], [5.795, -0.131, 12.631], [2.034, 2.03, 10.568], [7.638, 4.477, 6.49], [7.493, 4.654, 10.463], [6.918, 2.15, 9.984], [7.037, 1.801, 6.234], [3.736, 7.984, 9.27], [9.359, 3.984, 12.764], [0.184, 10.37, 9.866], [4.227, 7.091, 6.863], [0.634, 2.072, 7.042], [2.06, 8.692, 7.344], [1.844, 9.907, 12.78], [5.012, 4.582, 12.306], [3.626, 5.542, 10.254], [6.397, 8.993, 13.308], [1.196, 1.906, 11.957], [7.478, 7.423, 15.033], [10.15, 5.696, 7.474], [6.796, 8.906, 14.969], [1.544, 3.213, 7.78], [5.978, 0.838, 9.621], [6.539, 0.26, 5.857], [0.088, 8.867, 9.176], [5.784, 6.479, 8.839], [7.687, 3.846, 7.988], [4.573, 2.698, 8.1], [3.066, 9.923, 13.9], [4.634, 6.818, 9.98], [0.469, 8.68, 7.594], [9.09, 5.178, 6.349], [5.628, 9.323, 15.919], [5.279, 3.87, 9.014], [4.276, 0.104, 13.061], [10.352, 9.984, 6.819], [3.39, 2.858, 11.021], [0.637, 0.487, 12.568], [9.738, 0.863, 8.949], [1.739, 4.288, 13.759], [5.798, 6.813, 7.232], [8.916, 5.597, 10.468], [4.536, 1.378, 9.056], [9.944, 0.983, 7.349], [3.575, 8.362, 7.681], [5.263, 7.324, 11.332], [6.461, 5.6, 6.403], [10.28, 6.138, 16.552], [6.073, 9.755, 7.074], [6.701, 1.025, 13.305], [9.519, 5.755, 8.968], [6.605, 8.215, 6.922], [3.15, 3.108, 7.439], [6.627, 10.364, 8.489], [1.504, 2.949, 9.368], [10.481, 7.232, 7.077], [5.057, 0.897, 22.73], [3.342, 1.854, 17.451], [1.555, 7.618, 24.12], [1.552, 8.872, 22.537], [2.345, 6.633, 16.994], [6.803, 5.034, 23.02], [1.746, 9.812, 18.724], [1.557, 6.147, 22.732], [6.803, 3.659, 24.49], [8.551, 8.874, 22.537], [10.304, 5.035, 23.02], [5.056, 2.367, 24.122], [4.747, -0.375, 18.802], [1.535, 8.83, 20.511], [8.528, 1.151, 14.268], [9.115, 2.132, 18.878], [8.554, 6.15, 22.73], [10.436, 7.604, 20.437], [3.262, 10.118, 20.942], [1.557, 3.621, 22.54], [5.255, 7.43, 18.677], [6.752, 9.998, 20.803], [6.785, 6.215, 19.255], [9.48, 8.078, 15.805], [2.086, 2.037, 16.009], [3.306, 1.219, 24.548], [3.304, 3.66, 24.498], [10.514, 7.982, 14.28], [10.365, 0.333, 18.458], [10.3, 1.22, 24.547], [3.306, 6.47, 24.548], [6.885, 4.835, 20.904], [10.834, 1.544, 16.839], [8.418, 3.384, 20.312], [6.746, 7.509, 20.752], [6.804, 8.91, 24.495], [8.555, 0.902, 22.721], [5.054, 6.149, 22.728], [3.147, 7.651, 20.267], [10.302, -0.216, 23.021], [5.147, 3.575, 20.471], [6.803, 6.468, 24.547], [10.304, 6.47, 24.546], [5.06, 8.873, 22.535], [5.051, 3.622, 22.539], [3.304, -0.216, 23.02], [3.351, 4.784, 20.906], [10.302, 10.103, 20.798], [1.553, 0.897, 22.737], [5.036, 8.765, 20.325], [5.056, 7.618, 24.12], [6.668, 2.344, 20.157], [3.305, 8.911, 24.489], [8.554, 2.368, 24.116], [3.114, 0.813, 19.154], [3.585, 2.353, 20.317], [8.554, 3.626, 22.534], [6.809, 1.217, 24.544], [8.553, 7.619, 24.121], [10.303, 3.662, 24.491], [6.807, -0.218, 23.019], [8.562, 10.01, 18.827], [10.321, 9.293, 17.049], [1.688, 3.462, 20.427], [8.496, 8.764, 20.354], [8.194, 2.408, 15.642], [1.554, 2.37, 24.124], [8.164, 9.819, 15.159], [3.305, 5.032, 23.024], [10.299, 8.912, 24.492], [10.254, 4.394, 20.806], [5.311, 4.703, 18.829], [1.25, 4.038, 16.433], [6.851, 6.658, 12.699], [1.686, 7.427, 13.068], [3.62, 8.805, 16.605], [1.819, 5.704, 14.621], [3.271, 8.4, 14.318], [6.771, 0.683, 18.684], [6.598, 3.115, 12.449], [8.813, 2.46, 12.65], [10.454, 0.753, 13.979], [3.451, 5.958, 18.86], [10.217, 6.032, 18.996], [1.223, 1.736, 19.544], [8.356, 4.675, 18.73], [9.525, 3.412, 16.998], [8.039, 4.777, 13.262], [1.55, 4.688, 18.926], [8.354, 7.353, 18.753]]}, "notes_on_the_results": {"known_limit": "Where our DFT code holds a lanthanide's 4f shell in the core, it uses pslibrary's PAW files with an added f projector. That projector was set by agreement with VASP, so a repeat in VASP isn't wholly independent. "}, "run_times": ["melt and quench of 2 cells with the learned potential PET-MAD, 64 runs (162 atoms): 2,143 to 5,808 s each on 4 vCPUs (AMD EPYC, Intel Xeon).", "r²SCAN relaxation in our DFT code, 128 runs (162 atoms): 126 to 911 s each on 16 vCPUs (AMD EPYC, Intel Xeon).", "HSE06 single point in our DFT code, 4 runs (162 atoms): 661 to 1,191 s each on 16 vCPUs (AMD EPYC, Intel Xeon)."]}